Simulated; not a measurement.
{"step": "SiH4* → SiH3* + H*", "covered_by": "Ni*, 15 in the cell, or 13.0 a nm²", "face": "NiSi₂(111)", "about": "Part of a network of reactions for the thermal atomic layer deposition of NiSi2 on itself. The slab was cut from the crystal at rev-vdW-DF2's lattice (a = 5.437 Å), and is 10.9 Å thick, with its lowest 50% of atoms held and Si outermost. In rev-vdW-DF2 it had the lowest surface energy of 18 endings of 9 low-index faces that aren't polar, each in its smallest cell, at chemical potentials midway between those of the film's equilibria with its two neighbouring solids. In rev-vdW-DF2's tests of this slab with Cl, CO and an adatom, a finer k-mesh than the energies' moved an energy of adsorption by up to 0.02 eV (2.5%), a wider cell (where the site was the same) by 0.009 eV (1.1%), and more held layers by 0.01 eV (1.2%), where the percentages are of those energies' mean size.", "method": "Plane-wave PAW DFT in our DFT code. rev-vdW-DF2 made the structures and vibrations, from starts that learned potentials proposed, and r²SCAN+rVV10, optB88-vdW and RPBE are single points on those structures. optB88-vdW is close kin to rev-vdW-DF2, so their agreement shows little. RPBE has no dispersion, so it binds large fragments too weakly, to the slab and to each other. A star marks what is adsorbed. Energies are electronic, with no zero-point energy unless they say so. PET-MAD ran with D3 dispersion. The slab is Ni36Si72, with its lowest 54 atoms held, in a cell of 1.15 nm² by 27.5 Å, with a dipole correction. Its k-mesh is 2×2 shifted for structures and 3×3 shifted for energies, which are extrapolated from a Gaussian smearing of 0.2 eV. Each energy had a search for lower electronic states. rev-vdW-DF2's also tested for a magnet, and the other methods have spin only where it found one. But r²SCAN+rVV10, which favours magnets, was tried with spin on this layer in any case. In a bond or a structure the slab's atoms are marked (s) and the layer's (l), and z is from the slab's highest atom under the layer alone. Atoms count as bonded within 1.22 times the sum of their covalent radii plus 0.1 Å, and hollows of different stacking aren't told apart. Wavenumbers are with the slab held still, so by the reduced mass the stretch of a bond to one of its atoms is too low, by up to about half where that atom is much the lighter. The layer is held still too, so the stretch of a heavy atom's bond to one of its light atoms can be several times too low. The layer serves as the surface. Its atoms stay near their places in the lowest arrangement found in which all touch the slab, and none of the slab's moves by over about 1.8 Å. Each energy is taken against that layer alone. Whatever the equation names is added to the whole layer. Whether such a layer would form, or last at a process's temperature, isn't tested here. Each reactant and product is at its lowest found, in a cell of its own with the whole layer.", "the_layer_alone_in_rev-vdW-DF2": {"copies_by_their_bonds": {"Ni to 3 Ni and 4 Si": 9, "Ni to 1 Ni and 3 Si": 6}, "contacts_of_bonding_length_between_copies": {"Ni–Ni": 18}, "it_rebuilds_the_face": "It moves atoms of the slab by up to about 1.3 Å."}, "search": "The learned potential PET-MAD began 18 scans and 40 guesses with the bonds half made, and refined the lowest. DFT tried 3 of its lowest paths, and a lower one may exist. Moves between sites are taken to be faster than the step.", "known_errors": ["Against 15 barriers of small molecules on Ru, Rh, Ir and NiAl, derived from measurements (three are those of functionals that match molecular beams, one of them RPBE), the mean absolute error was 0.41 eV (46% of the mean size) in rev-vdW-DF2, 0.50 (55%) in r²SCAN+rVV10, 0.35 (39%) in optB88-vdW and 0.16 (18%) in RPBE. On average rev-vdW-DF2 put the 7 from the gas 0.56 eV (77%) too low, the 5 splittings on the surface 0.29 eV (31%) too low and the 3 recombinations 0.28 eV (22%) too high. In rev-vdW-DF2, 29 differences between them of over 0.2 eV (0.87 on average) were 58% off, and 86% had the right sign. So rev-vdW-DF2 missed our pass mark (0.2 eV and 25%, with differences under 50% off and 85% right in sign). RPBE met it. Trends between faces are barely tested. No measured case had a halogen, a precursor or a large ligand, or was on Mo or a silicide.", "That check is of clean faces. Among spectators only two values were checked, water's binding among O on Ru and CO's barrier to burning among O on Rh (with 0.44 of a layer, against the measured 0.5), and the mean absolute error was 0.18 eV (20% of the mean size) in rev-vdW-DF2, 0.33 (37%) in r²SCAN+rVV10, 0.18 (21%) in optB88-vdW and 0.27 (30%) in RPBE. These are too few for a pass.", "A lower arrangement may exist. A fragment that is no step's reactant has seldom had such a start.", "Of 161 random states and tops on covered faces, a search twice as long from another seed found one lower by over 0.1 eV for 29 (18%), by 1.12 eV at most, and only a higher one for 25. It found one for 1 of the 2 that had none.", "In 14 random cases with no spin in the narrower cells, VASP's r²SCAN+rVV10 gave the saddles' heights over their two ends within 0.008 eV of this program's on average (1.0% of their mean size), and 0.04 eV at worst."], "outcome": "The top is a saddle that was converged on DFT's forces, with a negative curvature along its mode. DFT relaxations from its two sides gave the structures before and after it. Those could stop at 0.05 eV/Å, so either may be a shelf and no true minimum.", "top_above_the_reactants_eV": {"covered": {"rev-vdW-DF2": 0.09, "r²SCAN+rVV10": 0.11, "optB88-vdW": 0.09, "RPBE": 0.12, "range": "0.03 eV, 29% of their mean size (0.02 eV without RPBE)"}, "clean": {"rev-vdW-DF2": 0.81, "r²SCAN+rVV10": 0.76, "optB88-vdW": 0.89, "RPBE": 0.96}}, "top_above_the_free_molecule_eV": {"covered": {"rev-vdW-DF2": -1.44, "r²SCAN+rVV10": -1.8, "optB88-vdW": -1.24, "RPBE": -0.85, "range": "0.95 eV, 71% of their mean size (0.56 eV without RPBE)", "signs": "agree"}, "clean": {"rev-vdW-DF2": 0.61, "r²SCAN+rVV10": 0.56, "optB88-vdW": 0.63, "RPBE": 1.05}}, "top_above_the_products_eV": {"covered": {"rev-vdW-DF2": 0.55, "r²SCAN+rVV10": 0.75, "optB88-vdW": 0.38, "RPBE": 0.43, "range": "0.37 eV, 70% of their mean size (0.37 eV without RPBE)"}, "clean": {"rev-vdW-DF2": 1.54, "r²SCAN+rVV10": 1.73, "optB88-vdW": 1.6, "RPBE": 1.56}}, "reaction_energy_eV": {"covered": {"rev-vdW-DF2": -0.45, "r²SCAN+rVV10": -0.64, "optB88-vdW": -0.29, "RPBE": -0.31, "range": "0.35 eV, 83% of their mean size (0.35 eV without RPBE)", "signs": "agree"}, "clean": {"rev-vdW-DF2": -0.73, "r²SCAN+rVV10": -0.96, "optB88-vdW": -0.71, "RPBE": -0.6}}, "rise_of_the_top_from_the_clean_face_eV": {"rev-vdW-DF2": -2.05, "r²SCAN+rVV10": -2.36, "optB88-vdW": -1.87, "RPBE": -1.9, "range": "0.49 eV, 24% of their mean size (0.49 eV without RPBE)", "signs": "agree"}, "rates": {"about": "By transition-state theory, at kT/h over the highest in free energy of the top and the two sides, with no tunnelling, diffusion or count of equivalent paths. Where two fragments meet, a constant is per site, and is to be multiplied by both coverages. The adsorbate's atoms vibrate harmonically on a rigid slab, with imaginary modes and those under 50 cm⁻¹ raised to that, which understates the entropy of what is loosely bound. They leave out the layer's own vibrations and the entropy of its arrangements.", "°C": [200, 300, 400], "forward": {"rev-vdW-DF2_zero_point_change_to_the_top_eV": -0.04, "rev-vdW-DF2_prefactor_over_the_top_at_300_°C_per_s": "7.6e+12", "log10_rate_constant_per_s": {"rev-vdW-DF2": [12.2, 12.4, 12.5], "r²SCAN+rVV10": [12.0, 12.2, 12.4], "optB88-vdW": [12.2, 12.4, 12.5], "RPBE": [12.0, 12.2, 12.3], "range": [0.2, 0.2, 0.2], "range_without_RPBE": [0.2, 0.2, 0.1]}}, "backward": {"rev-vdW-DF2_zero_point_change_to_the_top_eV": -0.02, "rev-vdW-DF2_prefactor_over_the_top_at_300_°C_per_s": "3.5e+13", "log10_rate_constant_per_s": {"rev-vdW-DF2": [7.8, 8.9, 9.6], "r²SCAN+rVV10": [5.6, 7.1, 8.1], "optB88-vdW": [9.6, 10.3, 10.9], "RPBE": [9.1, 9.9, 10.5], "range": [4.0, 3.2, 2.8], "range_without_RPBE": [4.0, 3.2, 2.8]}}, "from_the_gas": {"about": "Of an ideal gas that is trapped at every collision, and then either leaves or takes this step, on 15 sites a nm².", "collisions_per_site_and_s_at_10_Pa": [14000.0, 13000.0, 12000.0], "log10_chance_per_collision": {"rev-vdW-DF2": [0.0, 0.0, 0.0], "r²SCAN+rVV10": [0.0, 0.0, 0.0], "optB88-vdW": [0.0, 0.0, 0.0], "RPBE": [0.0, 0.0, 0.0], "range": [0.0, 0.0, 0.0], "range_without_RPBE": [0.0, 0.0, 0.0]}}}, "in_rev-vdW-DF2": {"apart": {"SiH4*": "Si to 2 Ni and 1 Si; H to 1 Ni (×2)", "H*": "H to 2 Ni", "SiH3*": "Si to 3 Ni and 1 Si; H to 1 Ni (×2)"}, "along_the_path": {"before": {"eV_against_the_top_on_the_structures_mesh": -0.09, "parting_Si1–H4_Å": 1.81, "bonded": "Si to 2 Ni and 1 Si; H to 1 Ni (×2)"}, "top": {"eV_against_the_top_on_the_structures_mesh": 0.0, "parting_Si1–H4_Å": 2.63, "bonded": "Si to 3 Ni and 1 Si; H to 1 Ni (×2)"}, "after": {"eV_against_the_top_on_the_structures_mesh": -0.01, "parting_Si1–H4_Å": 2.95, "bonded": "Si to 3 Ni and 1 Si; H to 1 Ni; H to 1 Ni and 1 Si"}}, "at_the_top": {"bonds_to_the_slab_Å": {"Si1–Ni(l)": [2.33, 2.38, 2.85], "Si1–Si(s)": [2.83], "H2–Ni(l)": [1.55], "H4–Ni(l)": [1.51]}, "own_bonds_Å": {"Si1–H2": 1.71, "Si1–H3": 1.5, "Si1–H5": 1.5}, "bader_charge_e": -0.02, "bader_charges_e": {"Si1": 1.88, "H2": -0.46, "H3": -0.62, "H4": -0.18, "H5": -0.64}, "work_function_eV": {"the_layer_alone": 5.04, "with_it": 5.11}, "wavenumbers_cm-1": "235i 74 179 259 291 390 458 641 733 898 1125 1661 1809 2112 2125", "structure_Å": "Si1 0.00 0.00 2.14; H2 0.97 -1.40 2.21; H3 0.90 0.70 3.12; H4 -0.69 2.53 1.86; H5 -1.15 -0.58 2.90; Si(s) 1.13 0.60 -0.38; Ni(l) -0.89 -0.53 -0.51; Ni(l) 1.13 -1.49 0.67; Ni(l) -0.69 1.64 0.64"}}, "notes": ["SiH4* is bound differently on the clean face (no bond to the slab), so the two faces' values are of unlike states."], "run_times": ["a search for a fragment's layers with the learned potential PET-MAD (135 atoms): 3,081 s on 16 vCPUs (AMD EPYC).", "anneals by molecular dynamics, and relaxations with a learned potential, and not DFT (123 atoms): 106 s on one shared H100.", "relaxations with a learned potential, and not DFT (123 atoms): 2 s on one shared H100.", "rev-vdW-DF2 relaxation of a slab in our DFT code, 4 runs (123 atoms): 129 to 231 s each on 16 vCPUs (AMD EPYC, Intel Xeon).", "rev-vdW-DF2 single point on a slab in our DFT code, with a search for lower electronic states, 3 runs (123 to 128 atoms): 33 to 590 s each on 16 vCPUs (AMD EPYC, Intel Xeon).", "a search for a fragment's poses with the learned potential PET-MAD (128 atoms): 386 s on 16 vCPUs (Intel Xeon).", "a search for a step's saddles with the learned potential PET-MAD (128 atoms): 1,850 s on 16 vCPUs (Intel Xeon).", "rev-vdW-DF2 search for a saddle and its ends in our DFT code, with the learned potential PET-MAD choosing the steps (128 atoms): 1,229 s on 16 vCPUs (Intel Xeon).", "r²SCAN+rVV10 single point on a slab in our DFT code, with a search for lower electronic states, 2 runs (123 to 128 atoms): 295 to 310 s each on 16 vCPUs (AMD EPYC).", "optB88-vdW single point on a slab in our DFT code, with a search for lower electronic states, 2 runs (123 to 128 atoms): 64 to 96 s each on 16 vCPUs (AMD EPYC).", "RPBE single point on a slab in our DFT code, with a search for lower electronic states, 2 runs (123 to 128 atoms): 67 to 72 s each on 16 vCPUs (AMD EPYC).", "r²SCAN+rVV10 single point on a slab in our DFT code, with a search for lower electronic states, 2 runs (123 to 128 atoms): 299 to 535 s each on 32 vCPUs (AMD EPYC, Intel Xeon).", "rev-vdW-DF2 force constants of an adsorbate by finite differences in our DFT code (128 atoms): 862 s on 16 vCPUs (Intel Xeon)."]}